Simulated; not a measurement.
{"formula": "BiCmCl6", "space_group": "C2", "property": "magnetic ground state among collinear orders", "method": {"name": "r²SCAN+rVV10", "program": "dft", "known_error": "On compounds of Ce, Yb and the actinides in our tests, it told rightly whether a magnet has a net moment or is an antiferromagnet in 29 of 41, and gave moments to 30 of 43 that have no magnetic order."}, "notes": ["The moments are spins alone, and a site's is that within a sphere whose radius is about 0.4 of its atom's shortest bond.", "The values with spin–orbit coupling rest on a further run, with no atom moved and the spins started along c. All the others leave it out.", "Nearly all the compounds of Cm from which the hull is built are copies of like elements' compounds, so a missing competing phase is likelier than usual.", "Without spin–orbit coupling, the gap in r²SCAN+rVV10 of a compound of Pb, Bi or Po can be far wider than the real one, as it is in PbTe and Bi₂Te₃.", "With spin–orbit coupling a gap in r²SCAN+rVV10 is usually too narrow, so it needn't be nearer the real one than the gap without."], "caution": "Some of these results are doubtful; see the notes after them.", "structure": {"cell": {"a": 7.04, "b": 12.124, "c": 6.307, "beta": 111.66}, "sites": [["Bi", "2a", 0, 0, 0], ["Cm", "2a", 0, 0.3326, 0], ["Cl", "4c", 0.2276, 0.1663, 0.2598], ["Cl", "4c", 0.2409, 0.3409, 0.7485], ["Cl", "4c", 0.2417, 0.9911, 0.749]], "relaxed_in": "r²SCAN+rVV10", "starting_structure": "a guess, made by putting other elements into another crystal's structure, with its cell estimated from like compounds, by learned potentials and a fit to DFT's volumes"}, "values": {"magnetic_order": "ferromagnetic", "kind_of_order_is_decided_in_this_method": false, "net_moment_μB_per_formula_unit": 7.0, "magnetisation_T": 0.33, "site_moments_μB": {"Cm": 6.68}, "with_spin_orbit": {"sizes_of_spin_moments_μB": {"Cm": 6.51}, "net_spin_moment_μB_per_formula_unit": 6.84}, "without_it_on_the_same_k_points": {"sizes_of_spin_moments_μB": {"Cm": 6.68}, "net_spin_moment_μB_per_formula_unit": 7.0}, "list_of_orders": [{"order": "spins opposed in all of the Cm–Cm pairs at 6.31 Å and all at 7.01 Å", "energy_meV_per_magnetic_atom": -0.1}, {"order": "spins opposed in all of the Cm–Cm pairs at 6.31 Å and none at 7.01 Å", "energy_meV_per_magnetic_atom": 0.0}, {"order": "spins opposed in all of the Cm–Cm pairs at 6.31 Å and half at 7.01 Å", "energy_meV_per_magnetic_atom": 0.0}, {"order": "spins opposed in none of the Cm–Cm pairs at 6.31 Å and half at 7.01 Å", "energy_meV_per_magnetic_atom": 0.0}, {"order": "parallel spins", "energy_meV_per_magnetic_atom": 0}]}, "ground_state": {"method": "r²SCAN+rVV10", "program": "dft", "energy_above_hull_meV_per_atom": 65}, "notes_on_the_results": {"notes": ["By their coarse meshes of k-points, the list's energies can be several meV off.", "The lowest orders that were compared lie within 1 meV per magnetic atom of each other, so in this method the crystal would order only below about 10 K, if at all, unless other pairs of spins couple more strongly.", "The magnetic order is undecided, since the lowest states are too close to rank with confidence. One of them has opposed spins and no net moment, and the values are for another.", "No state is clearly lower than this one, of those found from six collinear starts. The list's distances and energies, per Cm, are from rougher runs with fewer k-points, on the structure relaxed from parallel spins. With the full k-points, and relaxed only where that promised a gain, the best other state lies 0.1 meV per Cm lower. That is so slight that parallel spins are shown by convention. The gap depends on the order: in r²SCAN+rVV10 and on the same k-points, another state, with opposed spins and no net moment, has a gap that is 0.07 eV wider. The list leaves out further states, from 0.0 up."]}}